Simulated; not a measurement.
{"formula": "SrTaON2", "space_group": "C2/m", "property": "elastic stiffness", "method": {"name": "r²SCAN, from the stresses under strains of about 1% with the atoms relaxed, at 0 K", "program": "dft", "known_error": "In our tests of r²SCAN on semiconductors and insulators without moments, the bulk modulus was typically 6% from the measured one (167 crystals), and the shear modulus 4%, mostly too high (57)."}, "notes": ["The constants are the independent ones, in Voigt's notation, with x along a and y in the plane of a and b.", "The first three moduli are a polycrystal's, as Hill's means of Reuss's and Voigt's bounds, and they give the sound speeds and the Debye temperature. The hydrostatic bulk modulus is a single crystal's, in the limit of zero pressure. The minimum conductivity is Cahill's estimate of what vibrations alone would carry in the same solid fully disordered, at high temperature, and isn't the crystal's.", "An elastically stable crystal can still have unstable vibrations.", "The values leave out spin–orbit coupling.", "The remaining notes are on the crystal's structure and ground state.", "The gap in r²SCAN is typically 20 to 30% too narrow, by our tests."], "values": {"bulk_modulus_GPa": 124, "shear_modulus_GPa": 49.0, "young_modulus_GPa": 130, "poisson_ratio": 0.33, "elastically_stable": true, "elastic_constants_GPa": {"C11": 246, "C12": 103, "C13": 79.6, "C22": 172, "C23": 86.7, "C33": 175, "C44": 45.5, "C55": 38.1, "C66": 64.1, "C15": 9.2, "C25": -4.3, "C35": -1.4, "C46": 13.3}, "density_g_per_cm3": 6.52, "hydrostatic_bulk_modulus_GPa": 122, "bulk_modulus_bounds_GPa": [122, 126], "shear_modulus_bounds_GPa": [46.8, 51.2], "universal_anisotropy_index": 0.5, "bulk_over_shear_modulus": 2.53, "young_moduli_along_x_y_z_GPa": [175, 109, 127], "linear_compressibilities_along_x_y_z_per_TPa": [1.66, 3.11, 3.42], "longitudinal_sound_speed_km_per_s": 5.39, "transverse_sound_speed_km_per_s": 2.74, "mean_sound_speed_km_per_s": 3.07, "debye_temperature_K": 363, "minimum_lattice_thermal_conductivity_W_per_m_K": 0.96}, "structure": {"cell": {"a": 15.032, "b": 3.654, "c": 6.086, "beta": 107.85}, "sites": [["Sr", "4i", 0.0824, 0, 0.2944], ["Ta", "4i", 0.3416, 0, 0.1009], ["O", "4i", 0.3798, 0, 0.4242], ["N", "4i", 0.1947, 0, 0.0484], ["N", "4i", 0.463, 0, 0.0422]], "relaxed_in": "r²SCAN", "starting_structure": "a calculated one from the Open Quantum Materials Database"}, "ground_state": {"method": "r²SCAN", "program": "dft", "energy_above_hull_meV_per_atom": 95, "magnetic_order": "none"}, "run_times": {"this_property": ["r²SCAN relaxation in a fixed cell for the elastic constants, 9 runs (10 atoms, 135 k-points): from 8 s (4 steps) to 17 s (6 steps) on 16 vCPUs (AMD EPYC), summing to 1.9 min."]}}